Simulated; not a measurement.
{"property": "formation energy of a vacancy, by several methods", "host": "LaAlO3", "host_structure": "rhombohedral", "defect": "neutral vacancy of O", "charge": 0, "unpaired_electrons": 0, "definition": "The energy to take one atom of O out of the crystal and into half a free O₂ molecule in its triplet, which each method calculates in a box of 11 Å at Γ, with no empirical correction. The vacancy was relaxed from one slightly shaken start, and no other form or spin was sought. The neutral state needn't be the stable one.", "in_every_method": "The structures are r²SCAN's, in fixed supercells on the host's r²SCAN lattice, and the other methods' values are at those. A method shares the doubts of those that it builds on. There is no zero-point, thermal or spin–orbit term, and the two functionals have no added dispersion term. The values are for supercells with no spin polarisation, and a state with opposite moments on two parts of the defect can be lower.", "check_against_measurements": "The measured energies are few and unsure, and were converted to these references. Those of O vacancies are in MgO, SrO, BaO, Cu₂O and ThO₂, where ThO₂'s is of an ionised vacancy, and the methods agree far better with each other than with MgO's, BaO's and ThO₂'s. Those of F centres are in CsCl, CsBr and CsI.", "methods": [{"method": "r²SCAN", "program": "dft", "how": "Plane-wave PAW DFT at 520 eV, in 270 sites. The structures were relaxed with Γ alone, and the value is from single points with one mean-value k-point.", "known_error": "It missed 5 measured O vacancies by 0.98 eV on average (at worst 1.89 too low), and 3 F centres by 0.27.", "formation_energy_eV": 6.72}, {"method": "HSE06", "program": "dft", "how": "r²SCAN's value, plus the change from r²SCAN to HSE06 in self-consistent single points, in 80 sites at 520 eV with 2×2×2 k-points.", "known_error": "It missed 5 measured O vacancies by 1.25 eV on average (at worst 2.31 too low), and 3 F centres by 0.53.", "formation_energy_eV": 6.48}, {"method": "RPA+ on r²SCAN's orbitals", "program": "dft", "how": "r²SCAN's value, plus the change from r²SCAN to exact exchange with random-phase correlation and a local short-range correction, evaluated once on r²SCAN's orbitals. That is for the whole cell of 80 sites at 500 eV, without the cores' correlation, at the one k-point (½, ½, 0).", "known_error": "It missed 5 measured O vacancies by 0.90 eV on average (at worst 1.82 too low), and 3 F centres by 0.13.", "formation_energy_eV": 6.89, "each_run_with_its_scf": ["11.3 minutes on 32 vCPUs, with 19 GiB", "12.0 minutes on 32 vCPUs, with 19 GiB", "0.5 minutes on 32 vCPUs, with 3 GiB"]}, {"method": "RPA+ on HSE06's orbitals", "program": "dft", "how": "HSE06's value, plus the change from HSE06 to exact exchange with random-phase correlation and a local short-range correction, evaluated once on HSE06's orbitals. That is for the whole cell of 80 sites at 500 eV, without the cores' correlation, at the one k-point (½, ½, 0).", "known_error": "It missed 5 measured O vacancies by 0.86 eV on average (at worst 1.76 too low), and 3 F centres by 0.12.", "formation_energy_eV": 6.89, "each_run_with_its_scf": ["14.8 minutes on 32 vCPUs, with 27 GiB", "15.8 minutes on 32 vCPUs, with 27 GiB", "1.1 minutes on 32 vCPUs, with 3 GiB"]}, {"method": "CCSD(T) embedded in RPA+", "program": "dft", "how": "The value in RPA+ on HSE06's orbitals, plus the change when coupled cluster with singles, doubles and perturbative triples replaces it for 16 electrons on and around 1 O, 2 Al and 1 La in the perfect crystal, and for the same region with its defect, in the same cell and at the same k-point. It keeps about 8 to 11 virtual natural orbitals for each occupied one, with an MP2 correction for more. The rest of the crystal stays in RPA+. The molecule is wholly in CCSD(T).", "known_error": "It missed 5 measured O vacancies by 0.84 eV on average (at worst 1.71 too low), and 3 F centres by 0.05. More virtual orbitals raised MgO's by 0.03 eV, but a Schottky pair's in NaCl by 0.27. No larger region was tried, and it could move a value by tenths of an eV.", "formation_energy_eV": 6.96, "each_run_with_its_scf_and_rpa": ["23.3 minutes on 32 vCPUs, with 27 GiB", "23.3 minutes on 32 vCPUs, with 27 GiB", "1.1 minutes on 32 vCPUs, with 3 GiB", "3.3 minutes on 32 vCPUs, with 8 GiB"]}], "warnings_in_those_runs": {"correlation_precision": "With these settings, the correlated method runs partly below double precision."}, "structures": {"about": "r²SCAN's places in the smaller cell, in Å, of the atoms near the change, in the perfect crystal and then with each defect. A star marks CCSD(T)'s region.", "unit_cell_ang": [[2.684, 1.55, 4.37], [-2.684, 1.55, 4.37], [0.0, -3.099, 4.37]], "supercell_ang": [[5.368, 3.099, 8.74], [-5.368, 3.099, 8.74], [0.0, -6.198, 8.74]], "atoms": ["O* 0.00 0.00 0.00 → absent", "Al* 0.16 -1.55 -1.09 → 0.17 -1.56 -1.10", "Al* 0.16 1.55 1.09 → 0.17 1.57 1.10", "La* -2.52 0.00 0.00 → -2.50 0.00 0.00", "O -1.26 -0.92 -2.18 → -1.13 -0.81 -2.25", "O -1.10 2.46 0.00 → -1.22 2.36 0.08", "La 0.16 -1.55 2.18 → 0.16 -1.54 2.17", "O -1.10 -2.46 0.00 → -1.21 -2.37 -0.09", "La 0.16 1.55 -2.18 → 0.16 1.54 -2.17", "O -1.26 0.91 2.18 → -1.14 0.83 2.27", "O 1.58 2.18 0.00 → 1.46 2.24 -0.11", "O 1.42 -0.63 -2.18 → 1.54 -0.69 -2.07", "O 1.42 0.63 2.18 → 1.54 0.72 2.09", "O 1.58 -2.18 0.00 → 1.46 -2.25 0.10", "La 2.85 0.00 0.00 → 2.82 0.00 0.00"]}, "run_times": ["r²SCAN relaxation of the crystal, in the DFT code (10 atoms): 11 s on 16 vCPUs (AMD EPYC).", "r²SCAN relaxation, in the DFT code, 3 runs (2 to 269 atoms): 8 to 78 s each on 16 vCPUs (AMD EPYC).", "r²SCAN single point, in the DFT code, 5 runs (2 to 270 atoms): 11 to 75 s each on 16 vCPUs (AMD EPYC).", "HSE06 single point, in the DFT code, 3 runs (2 to 80 atoms): 15 to 92 s each on 16 vCPUs (AMD EPYC).", "RPA+ single point on r²SCAN's orbitals, in the DFT code, 2 runs (79 to 80 atoms): 679 to 723 s each on 32 vCPUs (AMD EPYC).", "RPA+ single point, in the DFT code, 2 runs (2 atoms): 34 to 67 s each on 32 vCPUs (Intel Xeon).", "RPA+ single point on HSE06's orbitals, in the DFT code, 2 runs (79 to 80 atoms): 887 to 948 s each on 32 vCPUs (AMD EPYC).", "CCSD(T) within RPA+ single point on HSE06's orbitals, in the DFT code, 2 runs (79 to 80 atoms): 1,398 to 1,399 s each on 32 vCPUs (AMD EPYC).", "CCSD(T) within RPA+ single point, in the DFT code (2 atoms): 201 s on 32 vCPUs (Intel Xeon)."]}